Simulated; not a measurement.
{"formula": "YZr4O9", "space_group": "P1", "property": "dielectric response", "method": {"name": "r²SCAN finite displacements for the vibrations and the Born charges, by forces and Berry phases, and PBEsol+U (U = 3.5 eV on Zr) perturbation theory for the electronic permittivity, at 0 K, in its magnetic order", "program": "dft", "known_error": "In our tests on magnetic insulators, nearly all with a U, PBEsol's electronic permittivity on its own structures was typically 17% above the measured one (17 crystals, whose mean errors ran from 5 to 40%), and in CrN, where it stood in as it does here, both permittivities were about 35% above those of one measured film, but no tested crystal had a moment on a 4d or 5d metal."}, "notes": ["The indices and the reflectance, at normal incidence, hold well below the gap and above the vibrations, and the polarisability is by Clausius and Mossotti's relation. A single permittivity is a mean over directions, and the single index and the reflectance follow from the mean electronic permittivity. The principal indices are listed lowest first, and the birefringence is their spread.", "Tensors have x along a and y in the plane of a and b, and a Born tensor is that of the atom at its site's listed position, with a row for each direction of the field. An element's sites are numbered in the structure's order.", "The listed frequencies are harmonic, at Γ and transverse, with each degenerate set given once. Stability away from Γ wasn't calculated.", "The static permittivity is for a cell that keeps its shape, so it leaves out any part from a piezoelectric strain.", "The remaining notes are on the crystal's structure and ground state.", "r²SCAN can choose the wrong magnetic order, or give one to a crystal that really has none."], "caution": "Some of these results are doubtful; see the notes after them.", "values": {"static_permittivity": 26.0, "electronic_permittivity": 9.39, "ionic_permittivity": 16.6, "refractive_index": 3.06, "principal_refractive_indices": [2.244, 2.304, 4.222], "birefringence": 1.978, "reflectance_below_the_gap": 0.258, "electronic_polarisability_Å3_per_formula_unit": 30.2, "static_permittivity_tensor": [[29.3, -2.2, 5.3], [-2.2, 21.3, -2.6], [5.3, -2.6, 27.2]], "electronic_permittivity_tensor": [[12.2, -3.07, 5.49], [-3.07, 6.68, -2.48], [5.49, -2.48, 9.3]], "born_charges_e": [{"site": "Y", "mean": 4.13, "tensor": [[3.75, -0.63, 0.24], [-0.23, 4.15, 0.06], [0.01, 0.19, 4.49]]}, {"site": "Zr1", "mean": 3.9, "tensor": [[3.9, 0.53, -0.17], [0.08, 3.75, -0.47], [-0.34, -0.15, 4.04]]}, {"site": "Zr2", "mean": 5.17, "tensor": [[5.36, 0.17, -0.45], [0.16, 5.94, 0.82], [0.15, 0.17, 4.2]]}, {"site": "Zr3", "mean": 4.3, "tensor": [[4.81, -0.33, 0.13], [0, 4.49, 0.11], [0.76, 0.01, 3.6]]}, {"site": "Zr4", "mean": 5.8, "tensor": [[6.24, 0.29, 0.95], [0.16, 4.73, -0.65], [0.43, -0.44, 6.44]]}, {"site": "O1", "mean": -2.53, "tensor": [[-3.93, -0.52, 1.15], [0.15, -2.29, -0.63], [-0.65, -0.27, -1.37]]}, {"site": "O2", "mean": -1.93, "tensor": [[-1.57, 0.1, 0.58], [0.29, -2.31, -0.95], [0.95, -0.68, -1.91]]}, {"site": "O3", "mean": -2.67, "tensor": [[-1.56, 0.07, -0.21], [-0.83, -2.93, -0.13], [0.32, 0.23, -3.52]]}, {"site": "O4", "mean": -2.6, "tensor": [[-2.44, 0.38, 0.02], [0.27, -2.61, 0.52], [0.11, 0.48, -2.73]]}, {"site": "O5", "mean": -2.04, "tensor": [[-1.97, -0.64, 0.9], [-0.72, -2.63, -0.49], [0.71, -0.13, -1.5]]}, {"site": "O6", "mean": -2.89, "tensor": [[-2.2, -0.55, -0.93], [-0.39, -2.54, 0.33], [-0.03, -0.23, -3.93]]}, {"site": "O7", "mean": -2.83, "tensor": [[-3.57, -0.37, -0.38], [0.78, -2.89, -0.24], [-0.99, -0.41, -2.03]]}, {"site": "O8", "mean": -2.83, "tensor": [[-3.09, 0.78, -0.09], [-0.18, -2.53, 0.84], [0.31, 0.52, -2.88]]}, {"site": "O9", "mean": -2.98, "tensor": [[-3.71, 0.73, -1.75], [0.47, -2.31, 0.88], [-1.75, 0.72, -2.91]]}], "infrared_active_frequencies_cm-1": [96, 130, 146, 157, 170, 201, 203, 218, 222, 232, 254, 262, 271, 281, 290, 291, 303, 328, 332, 338, 350, 376, 383, 407, 416, 421, 434, 457, 468, 475, 498, 513, 533, 552, 569, 597, 630, 640, 662], "permittivity_that_each_adds": [0.52, 0.16, 1.82, 0.28, 0.02, 0.58, 0.26, 0.6, 0.43, 1.15, 0.34, 0.49, 0.09, 0.77, 0.4, 1.52, 0.33, 0.45, 0.38, 0.05, 0.52, 1.34, 1.43, 0.04, 0.22, 0.93, 0.17, 0.19, 0.08, 0.33, 0.09, 0.08, 0.31, 0.02, 0.03, 0.09, 0.03, 0.02, 0.02], "other_optical_frequencies_cm-1": [], "highest_polar_longitudinal_frequency_cm-1": 677}, "structure": {"cell": {"a": 5.193, "b": 6.144, "c": 6.252, "alpha": 80.55, "beta": 69.04, "gamma": 67.4}, "sites": [["Y", "1a", 0, 0, 0], ["Zr", "1a", 0.2536, 0.4237, 0.2126], ["Zr", "1a", 0.3607, 0.8475, 0.4292], ["Zr", "1a", 0.6423, 0.2449, 0.5503], ["Zr", "1a", 0.7587, 0.6566, 0.7957], ["O", "1a", 0.0544, 0.1662, 0.2788], ["O", "1a", 0.2235, 0.4902, 0.548], ["O", "1a", 0.3895, 0.7348, 0.1248], ["O", "1a", 0.4248, 0.9717, 0.7242], ["O", "1a", 0.5731, 0.0855, 0.2925], ["O", "1a", 0.6477, 0.3435, 0.8847], ["O", "1a", 0.7289, 0.5792, 0.4826], ["O", "1a", 0.9488, 0.935, 0.6652], ["O", "1a", 0.9968, 0.6279, 0.0086]], "relaxed_in": "r²SCAN", "starting_structure": "a calculated one from the Materials Project"}, "ground_state": {"method": "r²SCAN", "program": "dft", "energy_above_hull_meV_per_atom": 83, "magnetic_order": "ferromagnetic", "kind_of_order_is_decided_in_this_method": false}, "notes_on_the_results": {"notes": ["Perturbation theory here doesn't take r²SCAN with spin, so the electronic permittivity is PBEsol+U's, on the same structure. HSE06 gave no electronic permittivity. The response to a field didn't converge with the k-points of our usual mesh, and no finer one was run. So PBEsol stood in for HSE06, with a U of 3.5 eV on Zr. In our tests PBEsol+U's value was 8 to 34% above HSE06's in seven magnets, and 81% in one with a narrow gap, so it doesn't compare well with another crystal's in HSE06.", "Of the 16.6 that the ions add to the mean permittivity, 1.82 comes from the vibration at 146 cm⁻¹ (kinetic energy 55% O and 37% Zr), 1.52 from that at 291 cm⁻¹ (61% O and 34% Zr) and 1.43 from that at 383 cm⁻¹ (90% O). The lowest vibration that adds 0.1 or more is at 96 cm⁻¹ (74% Zr and 18% O), and adds 0.52. The polar vibrations' mean frequency, weighted by what each adds and taken over inverse squares, is 228 cm⁻¹.", "The lowest optical vibration's kinetic energy is 74% Zr and 18% O, and the highest one's 99% O.", "With so narrow a gap the electronic permittivity can be far off.", "For comparison, the crystal was relaxed again and calculated wholly in PBEsol, with a U of 3.5 eV on Zr. Its volume there is 0.3% larger. Its gap on the k-mesh is then 1.27 eV. That gives a mean electronic permittivity of 5.22 and a static one of 19.5, with the lowest vibration at 109 cm⁻¹. That relaxation, and any run in PBEsol with phonons or Berry phases, count in this record's times, but not in its values.", "A separate calculation in HSE06, on the structure that is given, and free to go on to a finer k-mesh, gave a mean electronic permittivity of 6.20. HSE06 was usually the nearer to measurement in our tests on magnets, so this record's electronic permittivity and indices may be too high by more than its known error says. But with so narrow a gap HSE06's can be far off too.", "The remaining notes are on the crystal's structure and ground state.", "The magnetic order is undecided, since the lowest states are too close to rank with confidence.", "The gap depends on the order: in r²SCAN and on the same k-points, another state, with opposed spins and no net moment, has a gap that is 0.12 eV wider.", "In r²SCAN, a gap as narrow as this crystal's is often half the real one, or less."]}, "run_times": {"this_property": ["r²SCAN finite-difference Γ-point phonons with their ground state (14 atoms, 252 k-points, spin-polarised): 36 min on 16 vCPUs (AMD EPYC).", "r²SCAN single point with Berry-phase polarisation, 65 runs (14 atoms, 252 k-points, spin-polarised): 2.2 to 12 min each on 4 vCPUs, summing to 5.4 h.", "r²SCAN single point with Berry-phase polarisation, 3 runs (14 atoms, 252 k-points, spin-polarised): 13 to 14 s each on one H100 GPU, summing to 41 s.", "r²SCAN single point with Berry-phase polarisation, 17 runs (14 atoms, 252 k-points, spin-polarised): 56 s to 2.2 min each on 16 vCPUs (AMD EPYC), summing to 25 min.", "HSE06 single point (14 atoms, 60 k-points, spin-polarised): 52 s on 16 vCPUs (AMD EPYC).", "HSE06 DFPT permittivity and Born charges with their ground state (14 atoms, 60 k-points, spin-polarised): 34 min on 32 vCPUs (AMD EPYC).", "PBEsol+U single point, 4 runs (14 atoms, spin-polarised): from 6 s (36 k-points, light settings) to 50 s (252 k-points) on 4 vCPUs, summing to 79 s.", "PBEsol+U single point (14 atoms, 252 k-points, spin-polarised): 16 s on 16 vCPUs (AMD EPYC).", "PBEsol+U single point with band energies, 3 runs (14 atoms, 252 k-points, spin-polarised): from 15 s (bands at 22 k-points) to 36 s (bands at 387 k-points) on 16 vCPUs (AMD EPYC), summing to 76 s.", "PBEsol+U single point with band energies (14 atoms, 252 k-points, bands at 230 k-points, spin-polarised): 4 s on one H100 GPU.", "PBEsol+U single point with band energies (14 atoms, 252 k-points, bands at 30 k-points, spin-polarised): 78 s on 4 vCPUs (Intel Xeon 6975P-C).", "PBEsol+U DFPT permittivity and Born charges with their ground state (14 atoms, 140 k-points, 320-point k-mesh for the field's response in a reduced basis, 800-point k-mesh for the sum of the electric susceptibility, spin-polarised): 4.4 min on 16 vCPUs (AMD EPYC).", "PBEsol+U relaxation (14 atoms, 120 k-points, spin-polarised, 10 steps): 6 s on one H100 GPU.", "PBEsol+U search for the lowest filling of the orbitals (14 atoms, 18 k-points, spin-polarised, light settings): 15 s on 4 vCPUs (Intel Xeon 6975P-C).", "PBEsol+U DFPT Γ-point phonons, permittivity and Born charges with their ground state (14 atoms, 100 k-points, 144-point k-mesh for the field's response in a reduced basis, 640-point k-mesh for the sum of the electric susceptibility, spin-polarised): 3.0 min on one H100 GPU.", "Together these used 58 vCPU-hours and 3.8 min of an H100."]}}